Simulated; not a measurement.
{"formula": "BiFePaO5", "space_group": "C2/c", "property": "electric field gradients and quadrupole couplings", "method": {"name": "r²SCAN+U (U = 2.5 eV on Fe)", "program": "dft", "known_error": "In our tests on 74 crystals, none a known magnet or with a U, 83 quadrupole couplings lay typically 10% from the measured ones, but small ones can be far off, and in four salts with nearly degenerate d orbitals Fe's Mössbauer splittings were mostly 1.6 to 3 times too large."}, "notes": ["The gradients are for atoms at rest. Vzz is the tensor's principal value of largest size. A coupling is the size of eQVzz/h, for the isotope's tabulated quadrupole moment Q (Stone, IAEA, INDC(NDS)-0833, 2021, and for Bi arXiv:2503.19488). A site's number counts its element's sites in the structure's order. The gradients are calculated with harder PAW data than usual, which can change the gradients at elements other than Bi by about a tenth.", "Spin–orbit coupling is left out, which can move the gradients at and beside Bi and Pa. In our tests it moved some heavy elements' by next to nothing, and Bi's in Bi₂Se₃ by over half.", "The gradients are those of the magnetic state, whose order, uneven filling of the orbitals or slight distortion can give a site a gradient or an asymmetry that the structure's symmetry forbids. Where it makes a site's atoms differ, the largest is given. An NQR line leaves out the hyperfine field of that order, which would split it.", "The remaining notes are on the crystal's structure and ground state.", "Few compounds of Pa have been made, so a missing competing phase is likelier than usual.", "In our tests on oxides, the gap in r²SCAN with a U missed measured ones by 0.5 eV on average, and was about as often too wide as too narrow.", "With spin–orbit coupling a gap in r²SCAN+U is usually too narrow, so it needn't be nearer the real one than the gap without.", "r²SCAN+U can choose the wrong magnetic order, or give one to a crystal that really has none."], "caution": "Some of these results are doubtful; see the notes after them.", "structure": {"cell": {"a": 7.145, "b": 9.972, "c": 6.608, "beta": 93.53}, "sites": [["Bi", "4a", 0, 0, 0], ["Fe", "4e", 0, 0.2669, 0.25], ["Pa", "4e", 0, 0.6033, 0.25], ["O", "4e", 0, 0.8231, 0.25], ["O", "8f", 0.0887, 0.4003, 0.0693], ["O", "8f", 0.1869, 0.1149, 0.2708]], "relaxed_in": "r²SCAN+U (U = 2.5 eV on Fe)", "starting_structure": "a calculated one from the Alexandria database"}, "values": {"sites": {"Bi": {"Vzz_1e21_V_per_m2": 21.2, "asymmetry": 0.58, "Vzz_axis": "at 69° to its shortest bond (to O)", "isotope": "209Bi", "quadrupole_coupling_size_MHz": 216, "highest_NQR_line_MHz": 35.0}, "Fe": {"Vzz_1e21_V_per_m2": -9.1, "asymmetry": 0.94}, "Pa": {"Vzz_1e21_V_per_m2": null}, "O1": {"Vzz_1e21_V_per_m2": -4.2, "asymmetry": 0.2, "isotope": "17O", "quadrupole_coupling_size_MHz": 2.6, "highest_NQR_line_MHz": 0.774}, "O2": {"Vzz_1e21_V_per_m2": -2.12, "asymmetry": 0.99, "isotope": "17O", "quadrupole_coupling_size_MHz": 1.31, "highest_NQR_line_MHz": 0.348}, "O3": {"Vzz_1e21_V_per_m2": 1.18, "asymmetry": 0.07, "isotope": "17O", "quadrupole_coupling_size_MHz": 0.73, "highest_NQR_line_MHz": 0.219}}}, "ground_state": {"method": "r²SCAN+U", "program": "dft", "energy_above_hull_meV_per_atom": 201, "magnetic_order": "antiferromagnetic"}, "notes_on_the_results": {"notes": ["In 10²¹ V/m², Vzz comes out as −26.0 (asymmetry 0.42) at Pa. That isn't given as a value, since the f shell may be partly filled, and this calculation can't be relied on for which of its orbitals are filled.", "By Löwdin's projections, Bi's p orbital along the axis of Vzz holds 0.48 electrons, and the two across it 0.55 each on average. These counts move charge from anions to cations, so they compare only between sites with like neighbours, and to about 0.03 electron. In our tests an imbalance of under 0.2 electron followed the gradient poorly.", "Where the asymmetry is near 1, Vzz's sign and axis say little.", "The remaining notes are on the crystal's structure and ground state.", "The electrons with a U may settle in several states, and this is the lowest that a search found in this cell."]}, "run_times": {"this_property": ["r²SCAN+U single point with electric field gradients (16 atoms, 180 k-points, spin-polarised, 800 eV cutoff): 3.1 min on 16 vCPUs (Intel Xeon).", "r²SCAN+U single point (16 atoms, 180 k-points, spin-polarised): 84 s on 16 vCPUs (Intel Xeon).", "Together these used 73 vCPU-minutes."]}}